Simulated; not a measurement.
{"material": "MoSTe on phosphorene", "family": "stacked monolayers of unlike semiconductors", "design": {"first": "phosphorene", "second": "MoSTe"}, "what": "The band offsets of one monolayer on another. The barrier for an electron is the second sheet's conduction edge less the first's, and for a hole the first's valence edge less the second's. Where a sheet's two faces are of different elements, the one named last faces the other sheet. A polar sheet's free structure may be given either way up. No sheet's stability was tested. Structures are Cartesian, in Å.", "method": "Each free sheet is relaxed in r²SCAN+rVV10 within its structure type, after a rough relaxation in PBEsol. Its band edges against the vacuum are HSE06's, with r²SCAN's shift by spin–orbit coupling. A slightly strained common cell, relaxed in r²SCAN+rVV10, adds the dipole that joining makes. It stands for a twisted or incommensurate stack, on which the spacing and binding depend. The sheets' mixing of states and screening of each other are left out, as are excitons, and an alloy is one ordered cell. All is in VASP, without spin polarisation.", "check_against_measurements": {"summary": "No barrier for electrons was scored against a measurement in this family. Five between dichalcogenides of Mo, W or Pt were missed by 0.07 eV on average (Baranowski 2017, Li 2021, Catanzaro 2023, Zhao 2024, Zhang 2025). The one that was found for another sheet, from MoS₂ into BN, is converted from two measurements for holes that disagree (Xing 2020, Huberich 2026), and the calculation is 1.3 eV under their mean. The barrier for holes failed its check, mostly through doubtful measurements that it missed by up to 2.8 eV, as from WSe₂ into SnS₂ (Zribi 2019). It was 0.4 to 0.5 eV too small into BN from three dichalcogenides (Ulstrup 2019, Sushko 2020, Magorrian 2022), and 0.4 too large from MoSe₂ into PbI₂ (Xiao 2020). From WS₂ into GaS it is 0.97 eV, against 0.58 for stoichiometric GaS and 0.92 for a sulphur-poor film (Lu 2021). The least change below is a guess from those misses. No binding energy was checked.", "properties": {"barrier for electrons": {"bar": "unchecked", "least_change_taken_as_resolved": "0.6 eV"}}, "failed": {"barrier for holes": "an error in a change of 1.12 eV, against a bar of 0.35 and 1.07 for predicting no change, mostly through three doubtful measurements among nine"}}, "caution": "Some of these results are doubtful; see the notes after them.", "first": {"name": "phosphorene", "formula": "P", "structure_type": "puckered, like black phosphorus", "edges_against_the_facing_vacuum_eV": {"r2SCAN": {"valence": -5.189, "conduction": -4.121}, "HSE06": {"valence": -5.442, "conduction": -3.887}, "HSE06_with_spin_orbit_shift": {"valence": -5.441, "conduction": -3.887}}, "edges_in_this_cell's_zone": ["0.09 Å⁻¹ from Γ", "Γ"], "gap_eV": 1.554, "least_direct_gap_eV": 1.555, "vacuum_rise_from_far_to_facing_side_eV": 0.0, "before_relaxing": {"symbols": ["P", "P", "P", "P"], "cell": [[3.2956, 0.0, 0.0], [0.0, 4.5368, 0.0], [0.0, 0.0, 16.0972]], "positions": [[0.0, 0.362944, 9.0972], [1.6478, 1.905456, 9.0972], [1.6478, 2.631344, 7.0], [0.0, -0.362944, 7.0]]}, "relaxed": {"symbols": ["P", "P", "P", "P"], "cell": [[3.280529, 0.0, 0.0], [0.0, 4.582374, 0.0], [0.0, 0.0, 16.082284]], "positions": [[0.0, 0.414175, 9.082284], [1.640265, 1.877012, 9.082284], [1.640265, 2.705361, 7.0], [0.0, 4.168199, 7.0]]}}, "second": {"name": "MoSTe", "formula": "MoTeS", "structure_type": "trigonal prisms, like MoS₂", "edges_against_the_facing_vacuum_eV": {"r2SCAN": {"valence": -4.525, "conduction": -3.407}, "HSE06": {"valence": -4.752, "conduction": -3.243}, "HSE06_with_spin_orbit_shift": {"valence": -4.738, "conduction": -3.248}}, "edges_in_this_cell's_zone": ["0.06 Å⁻¹ from Γ", "K"], "gap_eV": 1.49, "least_direct_gap_eV": 1.747, "vacuum_rise_from_far_to_facing_side_eV": -1.564, "before_relaxing": {"symbols": ["S", "Mo", "Te"], "cell": [[3.1571, 0.0, 0.0], [-1.57855, 2.734129, 0.0], [0.0, 0.0, 17.622371]], "positions": [[-0.0, 1.822753, 7.0], [0.0, 0.0, 8.576602], [-0.0, 1.822753, 10.622371]]}, "relaxed": {"symbols": ["S", "Mo", "Te"], "cell": [[3.353592, 0.0, 0.0], [-1.676796, 2.904296, 0.0], [0.0, 0.0, 17.358721]], "positions": [[-0.0, 1.936197, 7.0], [-0.0, 0.0, 8.468787], [-0.0, 1.936197, 10.358721]]}}, "alignment": "type II, with electrons in phosphorene and holes in MoSTe, 0.98 eV apart", "barriers_from_first_into_second_eV": {"electron": 0.511, "hole": -0.575}, "stack": {"principal_strains": [[0.0075, -0.0089], [0.0091, -0.0073]], "spacing_A": 3.721, "rigid_binding_meV_per_A2": 19.03, "rise_of_second_sheet_by_the_dipole_eV": -0.128, "before_relaxing": {"symbols": ["P", "P", "P", "P", "P", "P", "P", "P", "P", "P", "P", "P", "P", "P", "P", "P", "P", "P", "P", "P", "P", "P", "P", "P", "P", "P", "P", "P", "P", "P", "P", "P", "P", "P", "P", "P", "P", "P", "P", "P", "P", "P", "P", "P", "P", "P", "P", "P", "P", "P", "P", "P", "S", "Mo", "Te", "S", "Mo", "Te", "S", "Mo", "Te", "S", "Mo", "Te", "S", "Mo", "Te", "S", "Mo", "Te", "S", "Mo", "Te", "S", "Mo", "Te", "S", "Mo", "Te", "S", "Mo", "Te", "S", "Mo", "Te", "S", "Mo", "Te", "S", "Mo", "Te", "S", "Mo", "Te", "S", "Mo", "Te", "S", "Mo", "Te", "S", "Mo", "Te", "S", "Mo", "Te", "S", "Mo", "Te", "S", "Mo", "Te"], "cell": [[13.431208, 0.0, 0.0], [4.79842, 14.528581, 0.0], [0.0, 0.0, 22.942005]], "positions": [[13.956735, 5.28488, 9.082284], [11.762955, 5.332161, 9.082284], [11.189256, 4.726089, 7.0], [11.356767, 2.538202, 7.0], [10.783067, 1.93213, 9.082284], [8.589288, 1.979411, 9.082284], [8.015588, 1.37334, 7.0], [12.98152, 13.714034, 7.0], [14.769111, 10.872796, 9.082284], [12.575331, 10.920077, 9.082284], [12.001632, 10.314005, 7.0], [12.169143, 8.126118, 7.0], [11.595444, 7.520046, 9.082284], [9.401664, 7.567327, 9.082284], [8.827965, 6.961256, 7.0], [8.995476, 4.773369, 7.0], [8.421776, 4.167297, 9.082284], [6.227996, 4.214578, 9.082284], [5.654297, 3.608506, 7.0], [5.821809, 1.420619, 7.0], [5.248109, 0.814547, 9.082284], [3.054329, 0.861828, 9.082284], [2.48063, 0.255756, 7.0], [7.446561, 12.596451, 7.0], [12.40782, 13.107962, 9.082284], [10.21404, 13.155243, 9.082284], [9.640341, 12.549171, 7.0], [9.807852, 10.361285, 7.0], [9.234152, 9.755212, 9.082284], [7.040373, 9.802493, 9.082284], [6.466673, 9.196422, 7.0], [6.634185, 7.008535, 7.0], [6.060485, 6.402463, 9.082284], [3.866705, 6.449744, 9.082284], [3.293006, 5.843672, 7.0], [3.460517, 3.655786, 7.0], [2.886818, 3.049713, 9.082284], [14.124246, 3.096994, 9.082284], [13.550547, 2.490923, 7.0], [0.28685, 0.303036, 7.0], [17.942779, 14.225545, 9.082284], [15.748999, 14.272826, 9.082284], [15.1753, 13.666755, 7.0], [15.342811, 11.478868, 7.0], [6.872861, 11.990379, 9.082284], [4.679081, 12.03766, 9.082284], [4.105382, 11.431588, 7.0], [4.272894, 9.243702, 7.0], [3.699194, 8.637629, 9.082284], [14.936622, 8.68491, 9.082284], [14.362923, 8.078839, 7.0], [14.530435, 5.890952, 7.0], [8.529764, 10.824293, 15.942005], [6.834978, 11.792865, 14.473218], [8.529764, 10.824293, 12.583284], [11.887566, 10.824293, 15.942005], [10.19278, 11.792865, 14.473218], [11.887566, 10.824293, 12.583284], [15.245368, 10.824293, 15.942005], [13.550582, 11.792865, 14.473218], [15.245368, 10.824293, 12.583284], [5.171962, 10.824293, 15.942005], [16.908384, 11.792865, 14.473218], [5.171962, 10.824293, 12.583284], [6.89852, 7.918577, 15.942005], [5.203733, 8.887149, 14.473218], [6.89852, 7.918577, 12.583284], [10.256322, 7.918577, 15.942005], [8.561535, 8.887149, 14.473218], [10.256322, 7.918577, 12.583284], [13.614124, 7.918577, 15.942005], [11.919337, 8.887149, 14.473218], [13.614124, 7.918577, 12.583284], [3.540717, 7.918577, 15.942005], [15.27714, 8.887149, 14.473218], [3.540717, 7.918577, 12.583284], [5.267275, 5.012861, 15.942005], [3.572489, 5.981432, 14.473218], [5.267275, 5.012861, 12.583284], [8.625077, 5.012861, 15.942005], [6.930291, 5.981432, 14.473218], [8.625077, 5.012861, 12.583284], [11.982879, 5.012861, 15.942005], [10.288093, 5.981432, 14.473218], [11.982879, 5.012861, 12.583284], [1.909473, 5.012861, 15.942005], [13.645895, 5.981432, 14.473218], [1.909473, 5.012861, 12.583284], [3.636031, 2.107144, 15.942005], [1.941244, 3.075716, 14.473218], [3.636031, 2.107144, 12.583284], [6.993833, 2.107144, 15.942005], [5.299047, 3.075716, 14.473218], [6.993833, 2.107144, 12.583284], [10.351635, 2.107144, 15.942005], [8.656849, 3.075716, 14.473218], [10.351635, 2.107144, 12.583284], [13.709437, 2.107144, 15.942005], [12.014651, 3.075716, 14.473218], [13.709437, 2.107144, 12.583284], [6.803206, 13.730009, 15.942005], [0.31, 0.17, 14.473218], [6.803206, 13.730009, 12.583284], [10.161008, 13.730009, 15.942005], [3.667802, 0.17, 14.473218], [10.161008, 13.730009, 12.583284], [13.518811, 13.730009, 15.942005], [7.025604, 0.17, 14.473218], [13.518811, 13.730009, 12.583284], [16.876613, 13.730009, 15.942005], [10.383406, 0.17, 14.473218], [16.876613, 13.730009, 12.583284]]}, "relaxed": {"symbols": ["P", "P", "P", "P", "P", "P", "P", "P", "P", "P", "P", "P", "P", "P", "P", "P", "P", "P", "P", "P", "P", "P", "P", "P", "P", "P", "P", "P", "P", "P", "P", "P", "P", "P", "P", "P", "P", "P", "P", "P", "P", "P", "P", "P", "P", "P", "P", "P", "P", "P", "P", "P", "S", "Mo", "Te", "S", "Mo", "Te", "S", "Mo", "Te", "S", "Mo", "Te", "S", "Mo", "Te", "S", "Mo", "Te", "S", "Mo", "Te", "S", "Mo", "Te", "S", "Mo", "Te", "S", "Mo", "Te", "S", "Mo", "Te", "S", "Mo", "Te", "S", "Mo", "Te", "S", "Mo", "Te", "S", "Mo", "Te", "S", "Mo", "Te", "S", "Mo", "Te", "S", "Mo", "Te", "S", "Mo", "Te", "S", "Mo", "Te"], "cell": [[13.431208, 0.0, 0.0], [4.79842, 14.528581, 0.0], [0.0, 0.0, 23.17113]], "positions": [[13.954689, 5.286641, 9.093589], [11.758401, 5.331473, 9.083878], [11.186932, 4.724487, 7.0], [11.357986, 2.540586, 7.000759], [10.787614, 1.934619, 9.085288], [8.590287, 1.97905, 9.093149], [8.014583, 1.37078, 7.007084], [12.984682, 13.716052, 7.006224], [14.768324, 10.876818, 9.081911], [12.577119, 10.918009, 9.083331], [11.999607, 10.312902, 7.001237], [12.169903, 8.128334, 7.006388], [11.596298, 7.520362, 9.092785], [9.399217, 7.565353, 9.091908], [8.826673, 6.958652, 7.005702], [8.997538, 4.775291, 7.002873], [8.423991, 4.165973, 9.087156], [6.228494, 4.210242, 9.092861], [5.653204, 3.606162, 7.005461], [5.823463, 1.42045, 7.007844], [5.248658, 0.813956, 9.095468], [3.053418, 0.862423, 9.096296], [2.478831, 0.253485, 7.009317], [7.448324, 12.597752, 7.009084], [12.405175, 13.106047, 9.091272], [10.210617, 13.150166, 9.087816], [9.639078, 12.548283, 7.003482], [9.809491, 10.363437, 7.005666], [9.235565, 9.754991, 9.0935], [7.040136, 9.802855, 9.095198], [6.465191, 9.195242, 7.0077], [6.635976, 7.011198, 7.009083], [6.061481, 6.400215, 9.096458], [3.865999, 6.449368, 9.097326], [3.291806, 5.843862, 7.00908], [3.462325, 3.657961, 7.005667], [2.886519, 3.05369, 9.09332], [14.123127, 3.098957, 9.089463], [13.547882, 2.489724, 7.004516], [0.287565, 0.306021, 7.008321], [17.943488, 14.227664, 9.095505], [15.746453, 14.274082, 9.093617], [15.173849, 13.664452, 7.005998], [15.3444, 11.480767, 7.000014], [6.872481, 11.988987, 9.097209], [4.677233, 12.037786, 9.094224], [4.103697, 11.429469, 7.005806], [4.274027, 9.245013, 7.004256], [3.702914, 8.642248, 9.089832], [14.939197, 8.687932, 9.095449], [14.359641, 8.077371, 7.009147], [14.531399, 5.893472, 7.007879], [8.526766, 10.824223, 16.170256], [6.838366, 11.793386, 14.702024], [8.526248, 10.827432, 12.811445], [11.885889, 10.824112, 16.170729], [10.195784, 11.793449, 14.703593], [11.883298, 10.824982, 12.814846], [15.242586, 10.82412, 16.170439], [13.554398, 11.79343, 14.702495], [15.245067, 10.822045, 12.815863], [5.170704, 10.823457, 16.170709], [16.914196, 11.7917, 14.703278], [5.171993, 10.822771, 12.810401], [6.89712, 7.918503, 16.170458], [5.209173, 8.886804, 14.702264], [6.897154, 7.918711, 12.807803], [10.253448, 7.918302, 16.170775], [8.564755, 8.887828, 14.701385], [10.256412, 7.920311, 12.81641], [13.612371, 7.917788, 16.170755], [11.924247, 8.886788, 14.703626], [13.61102, 7.916938, 12.80812], [3.538086, 7.918474, 16.170546], [15.279443, 8.885586, 14.703303], [3.537745, 7.916142, 12.816807], [5.264658, 5.012768, 16.170494], [3.575637, 5.980525, 14.703921], [5.26383, 5.014919, 12.81321], [8.623528, 5.012811, 16.170538], [6.933878, 5.982851, 14.702767], [8.622044, 5.015994, 12.812761], [11.980256, 5.012491, 16.170766], [10.292433, 5.981873, 14.703104], [11.984965, 5.01219, 12.81719], [1.908024, 5.011687, 16.170604], [13.65184, 5.981209, 14.703127], [1.909526, 5.01237, 12.808561], [3.634646, 2.106649, 16.170586], [1.945282, 3.07512, 14.701426], [3.635702, 2.106394, 12.813946], [6.990811, 2.107262, 16.170406], [5.303692, 3.076062, 14.70221], [6.991074, 2.108652, 12.808534], [10.349855, 2.10655, 16.170915], [8.658894, 3.076254, 14.702736], [10.347213, 2.106805, 12.817532], [13.7066, 2.107155, 16.170329], [12.019191, 3.074521, 14.703564], [13.707207, 2.102847, 12.811073], [6.800406, 13.729978, 16.170191], [0.314512, 0.169082, 14.703684], [6.799766, 13.73018, 12.807222], [10.159749, 13.729865, 16.170855], [3.670654, 0.170088, 14.702715], [10.160174, 13.732246, 12.817713], [13.515966, 13.729811, 16.170482], [7.03124, 0.17136, 14.702303], [13.520017, 13.731135, 12.809649], [16.875287, 13.728731, 16.17113], [10.387384, 0.168996, 14.703822], [16.876265, 13.729029, 12.815334]]}}, "notes_on_the_results": {"warnings": ["One barrier is too near zero for this method to settle the type of alignment."]}, "run_times": ["r²SCAN+rVV10 relaxation of a free sheet in VASP, on 10×7 k-points (4 atoms): 327 s on 16 vCPUs (Intel Xeon).", "r²SCAN and HSE06 bands of a free sheet in VASP, on 14×10 k-points (4 atoms): 232 s on 16 vCPUs (AMD EPYC).", "r²SCAN bands of a free sheet with spin–orbit coupling in VASP, on 42×30 k-points (4 atoms): 852 s on 16 vCPUs (AMD EPYC).", "r²SCAN+rVV10 relaxation of a free sheet in VASP, on 10×10 k-points (3 atoms): 472 s on 16 vCPUs (Intel Xeon).", "r²SCAN and HSE06 bands of a free sheet in VASP, on 18×18 k-points (3 atoms): 262 s on 16 vCPUs (Intel Xeon).", "r²SCAN bands of a free sheet with spin–orbit coupling in VASP, on 36×36 k-points (3 atoms): 470 s on 16 vCPUs (Intel Xeon).", "r²SCAN+rVV10 search for the stack's spacing in VASP, on 2×2 k-points (112 atoms): 2,886 s on 60 vCPUs (AMD EPYC).", "r²SCAN+rVV10 relaxation of the stack in VASP, on 2×2 k-points (112 atoms): 2,507 s on 60 vCPUs (AMD EPYC).", "r²SCAN+rVV10 energy and dipole of the stack in VASP, on 2×2 k-points (112 atoms): 1,350 s on 60 vCPUs (AMD EPYC).", "r²SCAN+rVV10 energy and dipole of the stack's lower sheet in VASP, on 2×2 k-points (52 atoms): 252 s on 60 vCPUs (Intel Xeon).", "r²SCAN+rVV10 energy and dipole of the stack's upper sheet in VASP, on 2×2 k-points (60 atoms): 950 s on 60 vCPUs (AMD EPYC)."]}